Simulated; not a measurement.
{"formula": "La5Si2BO13", "space_group": "Pm", "property": "effective masses", "method": {"name": "r²SCAN without spin–orbit coupling or phonons, as the bare bands' conductivity masses, averaged over each edge's carriers at 300 K", "program": "The DFT code and BoltzTraP2 26.3.1"}, "notes": ["A carrier's mass is the harmonic mean over directions.", "The distance to the next band is the least at one k-point, among the states within 0.1 eV of the edge.", "A density-of-states mass gives the effective density of states at 300 K, and can lie under the conductivity mass where a band isn't parabolic.", "Values are capped at 50 mₑ. A heavier mass is only rough, and the interpolation's noise can make it far too light.", "Coordinates of k are in the reciprocal axes of the conventional cell.", "The remaining notes are on the crystal's structure and ground state.", "The gap in r²SCAN is typically 20 to 30% too narrow, by our tests."], "caution": "Some of these results are doubtful; see the notes after them.", "values": {"electron_mass_mₑ": "over 50", "electron_masses_by_direction_mₑ": {"at 4° from the normal to the bc plane": "over 50", "at 4° from c": "over 50", "along b": "over 50"}, "electron_density_of_states_mass_mₑ": 15, "effective_density_of_conduction_states_at_300_K_per_cm3": 1.4e+21, "conduction_bottom_at": "Γ", "distance_to_the_next_conduction_band_eV": 0.02, "hole_mass_mₑ": 5.8, "hole_masses_by_direction_mₑ": {"along b": 2.2, "at 3° from c": 16, "at 3° from the normal to the bc plane": "over 50"}, "hole_density_of_states_mass_mₑ": 7.1, "effective_density_of_valence_states_at_300_K_per_cm3": 4.8e+20, "valence_top_at": "zone-boundary point k = (0, 0, 0.5)", "distance_to_the_next_valence_band_eV": 0.06}, "structure": {"cell": {"a": 9.532, "b": 7.235, "c": 9.552, "beta": 119.79}, "sites": [["La", "1a", 0, 0, 0], ["La", "1a", 0.2045, 0, 0.7482], ["La", "1a", 0.4925, 0, 0.242], ["La", "1b", 0.2357, 0.5, 0.2309], ["La", "1b", 0.4816, 0.5, 0.9836], ["La", "1b", 0.987, 0.5, 0.7752], ["La", "2c", 0.5872, 0.2482, 0.6713], ["La", "2c", 0.9033, 0.2518, 0.3283], ["Si", "1a", 0.2735, 0, 0.4053], ["Si", "1a", 0.6016, 0, 0.9648], ["Si", "1b", 0.2077, 0.5, 0.5978], ["Si", "1b", 0.6444, 0.5, 0.3704], ["B", "1a", 0.8347, 0, 0.6261], ["B", "1b", 0.8706, 0.5, 0.0316], ["O", "1a", 0.0781, 0, 0.3267], ["O", "1a", 0.2437, 0, 0.005], ["O", "1a", 0.3679, 0, 0.6011], ["O", "1a", 0.6533, 0, 0.5385], ["O", "1a", 0.7064, 0, 0.8729], ["O", "1a", 0.7216, 0, 0.1587], ["O", "1a", 0.8981, 0, 0.5121], ["O", "1b", 0.1116, 0.5, 0.4014], ["O", "1b", 0.2424, 0.5, 0.9933], ["O", "1b", 0.4021, 0.5, 0.6736], ["O", "1b", 0.5701, 0.5, 0.4895], ["O", "1b", 0.7567, 0.5, 0.8525], ["O", "1b", 0.7804, 0.5, 0.123], ["O", "1b", 0.8406, 0.5, 0.4707], ["O", "2c", 0.1453, 0.318, 0.651], ["O", "2c", 0.3331, 0.1821, 0.348], ["O", "2c", 0.4879, 0.182, 0.906], ["O", "2c", 0.5901, 0.319, 0.2537], ["O", "2c", 0.8906, 0.1686, 0.7346], ["O", "2c", 0.9766, 0.3308, 0.0794]], "relaxed_in": "r²SCAN", "starting_structure": "a calculated one from the Materials Project"}, "ground_state": {"method": "r²SCAN", "program": "dft", "energy_above_hull_meV_per_atom": 5, "magnetic_order": "none"}, "notes_on_the_results": {"notes": ["Electrons, whose edge lies at Γ: 76 mₑ at 4° from the normal to the bc plane, 140 at 4° from c and 200 along b, with a harmonic mean of 120. Their density-of-states mass, with all bands and valleys, is 14.7 mₑ. At the edge's own wavevector, the next band lies 0.06 eV higher. Among the states within 0.1 eV of the edge, that vertical distance falls to about 0.02 eV.", "Holes, whose edge lies at the zone-boundary point k = (0, 0, 0.5): 2.25 mₑ along b, 16.2 at 3° from c and 130 at 3° from the normal to the bc plane, with a harmonic mean of 5.84. Their density-of-states mass, with all bands and valleys, is 7.13 mₑ. At the edge's own wavevector, the next band lies 0.09 eV lower. Among the states within 0.1 eV of the edge, that vertical distance falls to about 0.06 eV.", "HSE06 puts the conduction bottom at zone-boundary point k = (0, 0, 0.5), so the electrons' masses may differ from these."], "on_the_method": {"known_error": "We have no test on bands as narrow as its electrons' and holes', whose masses depend strongly on the functional, and whose real carriers often hop as small polarons."}}, "run_times": {"this_property": ["r²SCAN single point with band energies, 4 runs (42 atoms, 24 k-points): from 23 s (bands at 32 k-points) to 3.0 min (bands at 320 k-points) on 16 vCPUs (AMD EPYC), summing to 7.9 min.", "BoltzTraP2, band interpolation and Boltzmann transport (42 atoms, 35 bands, 172 irreducible k-points): 5 s on 4 vCPUs (AMD EPYC).", "Together these used 2.1 vCPU-hours."]}}